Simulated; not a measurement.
{"formula": "Cu2HgSiTe3Se", "space_group": "Cm", "property": "point defect", "of": {"defect": "Te vacancy", "site": ["Te", "2a", 0.6368, 0, 0.2091]}, "method": {"name": "r²SCAN+rVV10 supercell at one k-point, searched from several starting structures in PBEsol, corrected for its size, and set against HSE06's band edges", "program": "VASP 6.6.1, with our DFT code for the band edges and the permittivity, and pydefect 0.10.1 for the correction", "known_error": "Seven anion vacancies' levels were 0.6 eV from measured ones on average; formation energies were 0.5 eV off for Schottky and Frenkel pairs, nearly all in halides, and a like calculation of neutral oxygen vacancies was 0.8 eV off."}, "notes": ["Charges from +2 to −2 were calculated, in a supercell of 48 atoms whose images lie 11.1 Å apart. There, at one mean-value k-point, away from Γ, VASP relaxed 13 defect structures with PBEsol, and then, with r²SCAN+rVV10, the best at each charge that the defect held. A relaxation stops, often at its first step in the second functional, once it is predicted to gain under 4 meV more in the first or 8 meV in the second, and that gain is counted. One that runs out of steps may have up to 50 meV left. The size correction (after Kumagai and Oba) uses a static permittivity of 12.6 to 16.6 by axis, from our DFT code's perturbation theory with r²SCAN. That functional gives this crystal a direct gap of only 0.27 eV, so the permittivity is a rough one, from a coarse k-mesh that avoids the points of high symmetry. Of two sites it is on the one that is lowest at a charge of +2, by 0.35 eV in PBEsol. Its other charges were started only there, and on another site its levels may differ.", "The remaining notes are on the crystal's structure and ground state.", "r²SCAN+rVV10 puts Cu's and Ag's filled d levels too high, so such a compound's gap is typically 0.6 to 1.1 eV too narrow, and can close.", "With spin–orbit coupling a gap in r²SCAN+rVV10 is usually too narrow, so it needn't be nearer the real one than the gap without."], "caution": "Some of these results are doubtful; see the notes after them.", "values": {"host_band_gap_eV": 0.7, "stable_charges": [0, -1], "further_charges_may_be_stable": true, "transition_levels": [{"charges": "0/-1", "above_valence_band_eV": null, "below_conduction_band_eV": null}], "formation_energy_with_fermi_level_at_valence_band_top_eV": {"0": null, "-1": 2.06, "-2": 3.07}, "formation_energy_with_fermi_level_in_mid_gap_eV": 1.71, "growth_for_these_energies": {"favours_the_defect": "most", "chemical_potentials_from_elements_at_0_K_eV": {"Te": -0.13}, "in_equilibrium_with": ["the phases into which the crystal would decompose, in its place", "solid Cu₄Si from our own calculations", "solid Cu₇Te₄ from OQMD", "solid Cu₃SiTe₄ from Alexandria"]}, "unpaired_electrons": {"-1": 1}}, "structure": {"cell": {"a": 8.51, "b": 8.543, "c": 7.121, "beta": 126.05}, "sites": [["Cu", "4b", 0, 0.2365, 0], ["Hg", "2a", 0.5011, 0, 0.4891], ["Si", "2a", 0.0069, 0, 0.4757], ["Te", "2a", 0.6368, 0, 0.2091], ["Te", "4b", 0.1328, 0.2275, 0.7585], ["Se", "2a", 0.0989, 0, 0.2275]], "relaxed_in": "r²SCAN+rVV10", "starting_structure": "a calculated one from the Open Quantum Materials Database"}, "ground_state": {"method": "r²SCAN+rVV10", "program": "our DFT code", "energy_above_hull_meV_per_atom": 23, "magnetic_order": "none"}, "notes_on_the_results": {"notes": ["Aligned by the mean electrostatic potential, HSE06's valence-band top lies 0.43 eV below r²SCAN+rVV10's, and its conduction-band bottom 0.14 eV above r²SCAN+rVV10's, whose gap is 0.14 eV with the supercell's settings. Spin–orbit coupling is left out, and may narrow that gap by up to a few tenths of an eV. Unless it is said below, a deep level stays put while those edges move, so its depth changes by that edge's shift.", "The level (0/−1) isn't given: a further hole may well be held like the one before it, but this method can't show how deeply. It isn't known whether the defect can turn positive.", "At a charge of −1, with one unpaired electron and 35% of the atoms' spin on one Si, one Hg and one Te, one Hg atom nearby moves 2.9 Å, into the empty site, and then has 2 Cu at 2.73 Å and 1 Si at 2.74 Å.", "At a charge of 0 it or the atoms near it can rearrange, but the best such structure that was found misses being stable by 0.18 eV where it comes nearest: its nearest Si (at first 2.55 Å away) moves about 0.55 Å inwards, its 2 nearest Cu (at first 2.57 Å away) move about 0.55 Å outwards, and its nearest Hg (at first 2.83 Å away) moves about 0.5 Å outwards.", "These energies put the crystal 23 meV per atom above its competing phases of other formulas, which is within the functional's error, so it is taken as level with them, which narrows the chemical potentials' range or fixes them.", "These further numbers aren't settled. By r²SCAN+rVV10's own states, at 0, −1 and −2, (0/−1) lies 0.16 eV inside the valence band.", "These numbers aren't settled, and are only for information. With the Fermi level at the valence-band top, the formation energy came out at 2.04 eV or less at a charge of 0. A bound isn't a run's energy, but that of the next charge with a weakly bound carrier added.", "At a charge of −1 it has in effect become Hg on Te's site beside a vacancy of Hg. No barrier to that change was calculated, so a plain vacancy may persist, with other levels. Only the nearest neighbours are listed, so longer bonds may be left out."]}, "run_times": {"this_property": ["Our DFT code, r²SCAN single point, 2 runs (8 atoms): 12 s (48 k-points) and 28 s (200 k-points) on 4 vCPUs (AMD EPYC).", "Our DFT code, r²SCAN single point with band energies (8 atoms, 5×5×5 k-mesh, bands at 172 k-points): 15 s on 16 vCPUs (AMD EPYC).", "Our DFT code, r²SCAN single point with band energies, 3 runs (8 atoms): from 11 s (100 k-points, bands at 4 k-points) to 20 s (5×5×5 k-mesh, bands at 5 k-points) on 4 vCPUs, summing to 51 s.", "Our DFT code, HSE06 single point with band energies, 2 runs (8 atoms, 75 k-points): 2.1 min (bands at 2 k-points) and 2.1 min (bands at 5 k-points) on 16 vCPUs (AMD EPYC).", "Our DFT code, HSE06 single point (8 atoms, 75 k-points): 81 s on 16 vCPUs (AMD EPYC).", "Our DFT code, r²SCAN DFPT permittivity and Born charges with their ground state (8 atoms, 45 k-points): 13 min on 4 vCPUs (Intel Xeon 6975P-C).", "Our DFT code, r²SCAN DFPT Γ-point phonons with their ground state (8 atoms, 45 k-points): 39 min on 4 vCPUs (AMD EPYC 9R45).", "pydefect, finite-size charge corrections, 12 runs: 2 to 3 s each on 4 vCPUs (AMD EPYC), summing to 27 s.", "Its runs, timed or not, include those on the perfect crystal, and any on an element, but not those behind its hull of competing phases."]}}